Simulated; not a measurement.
{"formula": "La4SnGe", "space_group": "P2_1/m", "property": "relaxed structure and formation energy", "method": {"name": "r²SCAN", "program": "dft", "known_error": "On alloys and other crystals with few anions or none in our tests, it missed measured formation enthalpies by 0.05 eV per atom and volumes by 1.5% on average. Its competing phases and elements may have used any of our builds. Put on one zero, their energies agreed within 0.13 meV per atom in nine of ten, but about one magnetic run in fifty ended in another state."}, "notes": ["A learned potential took the relaxation's first steps, and DFT finished it. No distortion of lower symmetry was looked for, except any that an order of spins or orbitals brings, so the crystal may be unstable against one.", "The values with spin–orbit coupling rest on a further run, with no atom moved and the spins started along c. All the others leave it out.", "The hull is built from a list of measured and predicted phases of these elements, in the same method. Most of those were relaxed by a learned potential and then loosely by DFT, which in a few left the potential's cell as it was.", "The states at the Fermi level are averaged over about 0.1 eV.", "A label such as La1 counts that element's sites, in the structure's order.", "The formation energy is relative to double hcp La, grey Sn and diamond Ge.", "Our list of phases has no other structure of this formula, so none was compared.", "r²SCAN puts grey tin, the reference for Sn, about 0.1 eV per atom too far below white tin, the metal (against the real difference in Mehl et al., arXiv:2010.07168). So a metal's formation energy can be about 0.1 eV too high for each Sn atom, as our fit to measured intermetallics also finds, with a wide scatter. That changes its energy above the hull only where elemental Sn is a competing phase.", "r²SCAN can give a metal moments that are too large, or that the real one lacks, and can choose the wrong order."], "caution": "Some of these results are doubtful; see the notes after them.", "values": {"formation_energy_eV_per_atom": -0.702, "energy_above_hull_meV_per_atom": 70, "cohesive_energy_eV_per_atom": 4.51, "band_gap_eV": 0.0, "states_at_fermi_level_per_eV_per_atom": 0.78, "unenhanced_sommerfeld_coefficient_mJ_per_K2_per_mol_of_atoms": 1.84, "density_g_per_cm3": 6.52, "volume_Å3_per_atom": 31.69, "magnetic_order": "antiferromagnetic", "kind_of_order_is_decided_in_this_method": false, "net_moment_μB_per_formula_unit": 0.0, "formation_energy_with_spin_orbit_eV_per_atom": -0.703, "band_gap_with_spin_orbit_eV": 0.0, "states_at_fermi_level_with_spin_orbit_per_eV_per_atom": 0.78, "dimensions_of_bonding": 3, "is_polar": false, "nearest_neighbours_Å": {"La–Ge": 3.02, "La–La": 3.15, "La–Sn": 3.31}, "neighbours": {"La1": "4 Ge (1 at 3.02, 1 at 3.28 and 2 at 3.67 Å), 1 Sn at 3.31 Å and 4 La (2 at 3.67 and 2 at 3.70 Å)", "La2": "1 Ge at 3.17 Å, 4 Sn (2 at 3.53 and 2 at 3.58 Å) and 6 La (4 at 3.70 and 2 at 3.73 Å)", "La3": "7 La (1 at 3.15 and 6 at 3.67 to 3.86 Å), 2 Ge at 3.15 and 3.23 Å and 3 Sn (1 at 3.50, 1 at 3.68 and 1 at 3.69 Å)", "Sn": "11 La at 3.31 to 3.69 Å", "Ge": "9 La at 3.02 to 3.67 Å"}, "lowest_mixture_of_other_formulas": [{"formula": "La6Sn2Ge", "space_group": "P-62m", "share_of_atoms": 0.5, "formation_energy_eV_per_atom": -0.774, "structure_is_from": "Alexandria"}, {"formula": "La7Ge3", "space_group": "P6_3mc", "share_of_atoms": 0.278, "formation_energy_eV_per_atom": -0.696, "structure_is_from": "Alexandria"}, {"formula": "La5Sn2Ge", "space_group": "Pnma", "share_of_atoms": 0.222, "formation_energy_eV_per_atom": -0.862, "structure_is_by_analogy": true}], "energy_above_that_mixture_meV_per_atom": 70}, "structure": {"cell": {"a": 6.026, "b": 7.012, "c": 9.18, "beta": 101.34}, "sites": [["La", "2e", 0.1648, 0.25, 0.05], ["La", "2e", 0.7908, 0.25, 0.631], ["La", "4f", 0.3203, 0.5253, 0.7414], ["Sn", "2e", 0.2264, 0.25, 0.4166], ["Ge", "2e", 0.6565, 0.25, 0.9485]], "relaxed_in": "r²SCAN", "before_relaxation": {"source": "a calculated one from the Alexandria database", "space_group": "P2_1/m", "cell": {"a": 5.954, "b": 7.03, "c": 9.111, "beta": 100.47}, "sites": [["La", "2e", 0.1647, 0.25, 0.0501], ["La", "2e", 0.7927, 0.25, 0.6269], ["La", "4f", 0.3244, 0.5252, 0.7439], ["Sn", "2e", 0.2279, 0.25, 0.418], ["Ge", "2e", 0.6554, 0.25, 0.9486]]}}, "notes_on_the_results": {"notes": ["The magnetic order is undecided, since the lowest states are too close to rank with confidence."]}, "run_times": {"relaxation_and_ground_state": ["The learned potential PET-MAD, first guess at the structure, which DFT may not use (12 atoms): 17 s on 4 vCPUs (AMD EPYC).", "r²SCAN single point (12 atoms, 24 k-points, spin-polarised): 48 s on 4 vCPUs (AMD EPYC).", "r²SCAN single point, 56 runs: from 9 s (12 atoms, 126 k-points, light settings) to 99 s (12 atoms, 126 k-points, spin-polarised, light settings) on 16 vCPUs (AMD EPYC), summing to 47 min.", "r²SCAN relaxation, 3 runs (spin-polarised): from 46 s (12 atoms, 96 k-points, 4 steps) to 2.2 min (24 atoms, 48 k-points, 6 steps) on 16 vCPUs (AMD EPYC), summing to 4.5 min.", "r²SCAN single point with band energies (24 atoms, 120 k-points, bands at 120 k-points, spin-polarised): 3.1 min on 16 vCPUs (AMD EPYC).", "r²SCAN single point with density of states (24 atoms, 36 k-points, 288-point k-mesh for the density of states, spin-polarised): 1.9 min on 16 vCPUs (AMD EPYC).", "r²SCAN+SOC single point with density of states (24 atoms, 36 k-points, 288-point k-mesh for the density of states): 11 min on 16 vCPUs (AMD EPYC).", "Together these used 18 vCPU-hours."]}}